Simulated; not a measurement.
{"formula": "Th2Ru2Tl", "space_group": "Cmmm", "property": "optical response and colour of a metal", "method": {"name": "r²SCAN", "program": "dft", "known_error": "In our tests on 21 metals, its reflectance near 633 nm missed the measured one by 4 percentage points in the median, but by 19 to 28 in copper, TiN and AuAl₂, and in an earlier test by 38 in VN."}, "notes": ["The spectrum is that of independent particles, without local fields or spin–orbit coupling. The free electrons' damping isn't calculated, but taken as 0.1 eV. The transitions between bands are smeared by 0.1 eV, and their lifetimes, which would smooth peaks and dips, are left out.", "A reflectance is a flat surface's at normal incidence, and the colour is that of its mirror reflection in daylight. They and ε are means over polarisations. The film is free-standing and has that mean ε, and the sunlight is AM1.5G. The sphere is far smaller than the wavelength, and a value for a range is a mean over photon energy. The dip is the lowest clear local minimum from 390 to 750 nm, and its place is only rough.", "The lowest plasmon is taken as the first energy at which ε₁ rises through zero with an ε₂ under 2, or under 5 if that zero is sharp. The strongest peak of energy loss can lie far higher. Over 8 eV ε₁ often grazes zero, so the plasmon can be many eV wide, and another zero could have counted. Its energy hasn't been tested against measurement."], "structure": {"cell": {"a": 3.964, "b": 15.739, "c": 3.837}, "sites": [["Th", "4i", 0, 0.1497, 0], ["Ru", "4j", 0, 0.3237, 0.5], ["Tl", "2c", 0.5, 0, 0.5]], "relaxed_in": "r²SCAN", "starting_structure": "a calculated one from the Alexandria database"}, "values": {"unscreened_plasma_energy_of_free_electrons_eV": 4.41, "least_unscreened_plasma_energy_over_polarisations_eV": 2.84, "polarisation_of_plasmon_and_onset": "along c", "lowest_plasmon_eV": 13.41, "interband_onset_eV": null, "reflectance_percent": {"450 nm": 53, "550 nm": 52, "633 nm": 51, "650 nm": 52}, "permittivity_at_633_nm": {"ε1": 3.3, "ε2": 21}, "dip_in_reflectance": {"wavelength_nm": 600, "reflectance_percent": 50}, "interband_ε2": {"0.5 eV": 55, "0.75 eV": 34, "1 eV": 30, "1.25 eV": 30, "1.5 eV": 25, "2 eV": 20, "3 eV": 19, "5 eV": 12}, "colour_CIELAB": {"L*": 77, "a*": -1, "b*": -2, "C*": 2}, "sunlight_absorbed_by_an_opaque_piece_percent": 43, "daylight_through_a_10_nm_film_percent": 20, "width_of_hyperbolic_range_eV": 0.0, "absorption_of_a_small_sphere_in_water_um2_per_um3": {"400 to 700 nm": 11, "700 to 1350 nm": 5.0}, "mean_interband_ε2_from_800_to_2500_nm": 33}, "ground_state": {"method": "r²SCAN", "program": "dft", "energy_above_hull_meV_per_atom": 0, "magnetic_order": "none"}, "notes_on_the_results": {"notes": ["The free electrons' plasma energy is 4.41 eV (4.6 along a, 2.8 along b and 5.4 along c). The plasmon is given for light polarised along c, where the crystal conducts best. That polarisation's ε₁ first rises through zero at 1.07 eV, but with an ε₂ of 33 that is too damped to count as a plasmon. The lowest zero that is sharp, or has little loss, is the plasmon at 13.41 eV.", "For light polarised along c, the ε₂ of the transitions between bands is already over 1 at 0.3 eV, the lowest energy that is looked at, so no onset is given. A clear window, in which it stays under 1 just above the plasmon, is looked for only where the plasmon lies under 5 eV.", "At 633 nm, by axis, ε is 1.7 + 23i along a, 7.5 + 12i along b and 0.75 + 27i along c. Depending on the polarisation, it reflects 55% along a, 40% along b and 58% along c, a contrast of 18 points.", "The absorption of a small sphere of it in water has no strong, clear peak between 0.5 and 5 eV, but rises to 44 μm² per μm³ by 5 eV. The sphere's plasmon needs ε₁ near −3.5 and a small ε₂.", "From 2.33 eV to 3.23 eV, ε₁ is negative for one polarisation and positive for another, and that is the widest of several such stretches. But to count as hyperbolic it has to be larger in size than ε₂ in both, and no such range is 0.05 eV wide. Within that stretch it comes nearest at 2.92 eV, where ε is −1.1 + 21i along a, 8.0 + 20i along b and −4.9 + 19i along c."]}, "run_times": {"this_property": ["r²SCAN single point with independent-particle optics (5 atoms, 512 k-points, 256-point k-mesh for the optics, 104 bands, k·p interpolation between the k-points): 1.8 min on 4 vCPUs (Intel Xeon)."]}}